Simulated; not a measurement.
{"formula": "NiAu2Zn", "space_group": "P4mm", "property": "Bader charges", "method": {"name": "r²SCAN, with Bader's analysis of the density", "program": "our DFT code", "known_error": "In our tests on over 100 crystals, our DFT code's and VASP's mean charges of an element differed by 0.01 e in the median, and by about 0.3 e at most, in perchlorates, where our DFT code's match a calculation with all the electrons."}, "notes": ["Sites are numbered by element in the order of the structure's list, and are given only where an element's atoms differ by 0.05 e or more.", "A Bader charge is not an oxidation state: in a salt it's usually smaller, and in an alloy it also counts how the atoms share the space.", "Our own script averages the atoms' charges, and gives any maximum of the density on a bond between two like atoms of a non-metal or metalloid to those atoms.", "Electrons between the atoms, as in an electride, count as an atom's unless the density has a maximum there.", "The values leave out spin–orbit coupling."], "values": {"mean_charges_e": {"Ni": 0.05, "Au": -0.24, "Zn": 0.43}, "charges_of_unlike_sites_e": {"Au1": -0.27, "Au2": -0.21}, "mean_basin_volumes_Å3": {"Ni": 11.5, "Au": 18.0, "Zn": 11.1}}, "structure": {"cell": {"a": 2.907, "c": 6.929}, "sites": [["Ni", "1a", 0, 0, 0], ["Au", "1a", 0, 0, 0.4504], ["Au", "1b", 0.5, 0.5, 0.7563], ["Zn", "1b", 0.5, 0.5, 0.194]], "relaxed_in": "r²SCAN", "starting_structure": "a calculated one from the Alexandria database"}, "ground_state": {"method": "r²SCAN", "program": "our DFT code", "energy_above_hull_meV_per_atom": 50, "magnetic_order": "none"}, "notes_on_the_results": {"notes": ["The remaining notes are on the crystal's structure and ground state.", "Another structure of this formula, one built by analogy in space group P4/mmm, lies 29 meV per atom below the crystal."]}, "run_times": {"this_property": ["Our DFT code, r²SCAN single point with Bader charges (4 atoms, 3,584 k-points): 50 s on 4 vCPUs (Intel Xeon)."]}}